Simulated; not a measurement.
{"formula": "C12H32Cl2CuN4O8", "space_group": "P-1", "property": "electric field gradients and quadrupole couplings", "method": {"name": "r²SCAN+rVV10", "program": "dft", "known_error": "In our tests on 74 crystals, none a known magnet or with a U, 83 quadrupole couplings lay typically 10% from the measured ones, but small ones can be far off, and in four salts with nearly degenerate d orbitals Fe's Mössbauer splittings were mostly 1.6 to 3 times too large."}, "notes": ["The gradients are for atoms at rest. Vzz is the tensor's principal value of largest size. A coupling is the size of eQVzz/h, for the isotope's tabulated quadrupole moment Q (Stone, IAEA, INDC(NDS)-0833, 2021). A site's number counts its element's sites in the structure's order.", "The gradients are those of the magnetic state, whose order, uneven filling of the orbitals or slight distortion can give a site a gradient or an asymmetry that the structure's symmetry forbids. Where it makes a site's atoms differ, the largest is given. An NQR line leaves out the hyperfine field of that order, which would split it.", "Our tests had no ²H, and no ¹⁴N in a molecule. Where water or a CH₃, NH₃ or NH₄ group turns, a measured coupling is an average, and can be far smaller.", "The remaining notes are on the crystal's structure and ground state.", "Without a U, the gap in r²SCAN+rVV10 of a compound with moments on an open d shell can be several times too narrow.", "r²SCAN+rVV10 can choose the wrong magnetic order, or give one to a crystal that really has none."], "caution": "Some of these results are doubtful; see the notes after them.", "values": {"sites": {"N1": {"Vzz_1e21_V_per_m2": -6.53, "asymmetry": 0.06, "isotope": "14N", "quadrupole_coupling_size_MHz": 3.23, "highest_NQR_line_MHz": 2.47}, "N2": {"Vzz_1e21_V_per_m2": -4.95, "asymmetry": 0.48, "isotope": "14N", "quadrupole_coupling_size_MHz": 2.45, "highest_NQR_line_MHz": 2.13}, "H1": {"Vzz_1e21_V_per_m2": 2.69, "asymmetry": 0.06, "isotope": "2H", "quadrupole_coupling_size_MHz": 0.186, "highest_NQR_line_MHz": 0.142}, "H2": {"Vzz_1e21_V_per_m2": 3.29, "asymmetry": 0.09, "isotope": "2H", "quadrupole_coupling_size_MHz": 0.227, "highest_NQR_line_MHz": 0.175}, "H3": {"Vzz_1e21_V_per_m2": 2.62, "asymmetry": 0.06, "isotope": "2H", "quadrupole_coupling_size_MHz": 0.181, "highest_NQR_line_MHz": 0.138}, "H4": {"Vzz_1e21_V_per_m2": 2.65, "asymmetry": 0.06, "isotope": "2H", "quadrupole_coupling_size_MHz": 0.183, "highest_NQR_line_MHz": 0.14}, "H5": {"Vzz_1e21_V_per_m2": 2.68, "asymmetry": 0.08, "isotope": "2H", "quadrupole_coupling_size_MHz": 0.185, "highest_NQR_line_MHz": 0.143}, "H6": {"Vzz_1e21_V_per_m2": 2.6, "asymmetry": 0.06, "isotope": "2H", "quadrupole_coupling_size_MHz": 0.18, "highest_NQR_line_MHz": 0.137}, "H7": {"Vzz_1e21_V_per_m2": 3.31, "asymmetry": 0.09, "isotope": "2H", "quadrupole_coupling_size_MHz": 0.229, "highest_NQR_line_MHz": 0.176}, "H8": {"Vzz_1e21_V_per_m2": 2.85, "asymmetry": 0.03, "isotope": "2H", "quadrupole_coupling_size_MHz": 0.197, "highest_NQR_line_MHz": 0.149}, "H9": {"Vzz_1e21_V_per_m2": 2.72, "asymmetry": 0.06, "isotope": "2H", "quadrupole_coupling_size_MHz": 0.188, "highest_NQR_line_MHz": 0.144}, "H10": {"Vzz_1e21_V_per_m2": 2.78, "asymmetry": 0.03, "isotope": "2H", "quadrupole_coupling_size_MHz": 0.192, "highest_NQR_line_MHz": 0.146}, "H11": {"Vzz_1e21_V_per_m2": 2.81, "asymmetry": 0.04, "isotope": "2H", "quadrupole_coupling_size_MHz": 0.194, "highest_NQR_line_MHz": 0.147}, "H12": {"Vzz_1e21_V_per_m2": 2.66, "asymmetry": 0.08, "isotope": "2H", "quadrupole_coupling_size_MHz": 0.184, "highest_NQR_line_MHz": 0.142}, "H13": {"Vzz_1e21_V_per_m2": 2.68, "asymmetry": 0.06, "isotope": "2H", "quadrupole_coupling_size_MHz": 0.185, "highest_NQR_line_MHz": 0.141}, "H14": {"Vzz_1e21_V_per_m2": 2.83, "asymmetry": 0.03, "isotope": "2H", "quadrupole_coupling_size_MHz": 0.196, "highest_NQR_line_MHz": 0.148}, "H15": {"Vzz_1e21_V_per_m2": 2.87, "asymmetry": 0.04, "isotope": "2H", "quadrupole_coupling_size_MHz": 0.199, "highest_NQR_line_MHz": 0.151}, "H16": {"Vzz_1e21_V_per_m2": 2.83, "asymmetry": 0.03, "isotope": "2H", "quadrupole_coupling_size_MHz": 0.196, "highest_NQR_line_MHz": 0.148}, "Cu": {"Vzz_1e21_V_per_m2": -2.89, "asymmetry": 0.87, "Vzz_axis": "towards a neighbouring N", "isotope": "63Cu", "quadrupole_coupling_size_MHz": 15.4, "highest_NQR_line_MHz": 8.59}, "C1": {"Vzz_1e21_V_per_m2": 2.97, "asymmetry": 0.23}, "C2": {"Vzz_1e21_V_per_m2": 3.01, "asymmetry": 0.27}, "C3": {"Vzz_1e21_V_per_m2": 3.1, "asymmetry": 0.32}, "C4": {"Vzz_1e21_V_per_m2": 3.11, "asymmetry": 0.33}, "C5": {"Vzz_1e21_V_per_m2": 0.84, "asymmetry": 0.4}, "C6": {"Vzz_1e21_V_per_m2": 0.62, "asymmetry": 0.12}, "O1": {"Vzz_1e21_V_per_m2": 19.7, "asymmetry": 0.02, "isotope": "17O", "quadrupole_coupling_size_MHz": 12.2, "highest_NQR_line_MHz": 3.65}, "O2": {"Vzz_1e21_V_per_m2": 19.5, "asymmetry": 0.03, "isotope": "17O", "quadrupole_coupling_size_MHz": 12.0, "highest_NQR_line_MHz": 3.61}, "O3": {"Vzz_1e21_V_per_m2": 19.5, "asymmetry": 0.03, "isotope": "17O", "quadrupole_coupling_size_MHz": 12.1, "highest_NQR_line_MHz": 3.63}, "O4": {"Vzz_1e21_V_per_m2": 19.5, "asymmetry": 0.03, "isotope": "17O", "quadrupole_coupling_size_MHz": 12.1, "highest_NQR_line_MHz": 3.63}, "Cl": {"Vzz_1e21_V_per_m2": -0.21, "asymmetry": 0.75, "isotope": "35Cl", "quadrupole_coupling_size_MHz": 0.424, "highest_NQR_line_MHz": 0.231}}}, "structure": {"cell": {"a": 7.693, "b": 8.461, "c": 9.708, "alpha": 65.11, "beta": 66.81, "gamma": 64.48}, "sites": [["N", "2i", 0.0595, 0.1302, 0.7592], ["N", "2i", 0.1496, 0.7685, 0.9413], ["H", "2i", -0.0236, 0.967, 0.7005], ["H", "2i", 0.0446, 0.7102, 0.9663], ["H", "2i", 0.0585, 0.6643, 0.4282], ["H", "2i", 0.1175, 0.5972, 0.2619], ["H", "2i", 0.1729, 0.2981, 0.7826], ["H", "2i", 0.1841, 0.0312, 0.561], ["H", "2i", 0.2522, 0.671, 0.0013], ["H", "2i", 0.2525, 0.3501, 0.4856], ["H", "2i", 0.2732, 0.6977, 0.729], ["H", "2i", 0.3033, 0.8334, 0.2938], ["H", "2i", 0.3419, 0.8058, 0.1134], ["H", "2i", 0.3343, 0.0722, 0.7998], ["H", "2i", 0.3921, 0.8196, 0.7521], ["H", "2i", 0.4198, 0.6128, 0.2676], ["H", "2i", 0.4326, 0.1304, 0.5135], ["H", "2i", 0.455, 0.3027, 0.5558], ["Cu", "1a", 0, 0, 0], ["C", "2i", 0.1041, 0.7079, 0.2991], ["C", "2i", 0.1142, 0.9861, 0.6869], ["C", "2i", 0.2328, 0.1863, 0.732], ["C", "2i", 0.248, 0.809, 0.7708], ["C", "2i", 0.302, 0.7435, 0.2406], ["C", "2i", 0.3486, 0.2455, 0.5614], ["O", "2i", 0.0441, 0.3931, 0.1883], ["O", "2i", 0.2715, 0.1933, 0.0368], ["O", "2i", 0.2961, 0.131, 0.2914], ["O", "2i", 0.3827, 0.3829, 0.0843], ["Cl", "2i", 0.2489, 0.2747, 0.1501]], "relaxed_in": "r²SCAN+rVV10", "starting_structure": "a measured one from the Crystallography Open Database"}, "ground_state": {"method": "r²SCAN+rVV10", "program": "dft", "energy_above_hull_meV_per_atom": 435, "magnetic_order": "ferromagnetic", "kind_of_order_is_decided_in_this_method": false}, "notes_on_the_results": {"notes": ["By Löwdin's projections, Cu's d orbitals hold 9.42 electrons, and dxy + dx²−y² − (dxz + dyz)/2 − dz² is +0.24, with z along the axis of Vzz. These counts move charge from anions to cations, so they compare only between sites with like neighbours, and to about 0.03 electron. A positive imbalance makes Vzz more positive, but uneven p orbitals, which aren't counted, often outweigh it.", "Where the asymmetry is near 1, Vzz's sign and axis say little.", "The remaining notes are on the crystal's structure and ground state.", "Its volume ends 8% smaller than in the measured structure from which it began. The calculation leaves out thermal and zero-point expansion.", "The magnetic order is undecided, since the lowest states are too close to rank with confidence. The spins lie 7.7 Å or more apart and hardly couple, so they would be paramagnetic at all but the lowest temperatures."]}, "run_times": {"this_property": ["r²SCAN+rVV10 single point with electric field gradients (59 atoms, 80 k-points, spin-polarised): 73 s on 16 vCPUs (AMD EPYC).", "r²SCAN+rVV10 single point (59 atoms, 80 k-points, spin-polarised): 96 s on 16 vCPUs (AMD EPYC).", "Together these used 45 vCPU-minutes."]}}